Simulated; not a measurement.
{"formula": "Au6In2Ga", "space_group": "P-3m1", "property": "electric field gradients and quadrupole couplings", "method": {"name": "r²SCAN", "program": "dft", "known_error": "These runs use's own PAW data, which differ from the ground state's."}, "notes": ["The gradients are for atoms at rest. Vzz is the tensor's principal value of largest size. A coupling is the size of eQVzz/h, for the isotope's tabulated quadrupole moment Q (Stone, IAEA, INDC(NDS)-0833, 2021).", "Spin–orbit coupling is left out, which can move the gradients at and beside Au and In. In our tests it moved some heavy elements' by next to nothing, and Bi's in Bi₂Se₃ by over half."], "caution": "Some of these results are doubtful; see the notes after them.", "values": {"sites": {"Au": {"Vzz_1e21_V_per_m2": 27.2, "asymmetry": 0.59, "Vzz_axis": "along c", "isotope": "197Au", "quadrupole_coupling_size_MHz": 360, "highest_NQR_line_MHz": 190}, "In": {"Vzz_1e21_V_per_m2": 22.2, "asymmetry": 0.0, "isotope": "115In", "quadrupole_coupling_size_MHz": 414, "highest_NQR_line_MHz": 69.0}, "Ga": {"Vzz_1e21_V_per_m2": -12.0, "asymmetry": 0.0, "isotope": "69Ga", "quadrupole_coupling_size_MHz": 49.8, "highest_NQR_line_MHz": 24.9}}}, "structure": {"cell": {"a": 5.677, "c": 6.831}, "sites": [["Au", "6i", 0.1688, 0.8312, 0.2909], ["In", "2d", "1/3", "2/3", 0.687], ["Ga", "1a", 0, 0, 0]], "relaxed_in": "r²SCAN", "starting_structure": "a calculated one from the Alexandria database"}, "ground_state": {"method": "r²SCAN", "program": "dft", "energy_above_hull_meV_per_atom": 75, "magnetic_order": "none"}, "notes_on_the_results": {"notes": ["By Löwdin's projections in the DFT code, Au's d orbitals hold 9.68 electrons, and dxy + dx²−y² − (dxz + dyz)/2 − dz² is −0.03, with z along the axis of Vzz. These counts move charge from anions to cations, so they compare only between sites with like neighbours, and to about 0.03 electron. A positive imbalance makes Vzz more positive, but uneven p orbitals, which aren't counted, often outweigh it.", "The gradient at Au is less sure than the known error says. Those of linear gold(I) were 11 to 38% too small, and those of square-planar gold(III) up to 1.9 mm/s off, most of all where the measured one is near zero.", "At In and Ga, a coarser mesh of k-points may change the gradient by up to a quarter, or by 0.04 × 10²¹ V/m² where it is small."]}, "run_times": {"this_property": ["r²SCAN single point with electric field gradients (9 atoms, 2,304 k-points): 2.3 min on 4 vCPUs (Intel Xeon).", "r²SCAN single point with electric field gradients on a coarser k-mesh as a check (9 atoms, 1,152 k-points): 45 s on 4 vCPUs (Intel Xeon).", "r²SCAN single point (9 atoms, 486 k-points): 27 s on 4 vCPUs (AMD EPYC).", "Together these used 14 vCPU-minutes."]}}